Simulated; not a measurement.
{"formula": "LiTaO3", "space_group": "R3c", "property": "a dopant's or impurity's charge states, levels and formation energy", "of": {"defect": "interstitial H"}, "series": ["Guests between the atoms in LiTaO3 (R3c)", "H between the atoms in different crystals"], "results": {"r²SCAN": {"method": {"name": "r²SCAN supercell at one k-point, searched from several starting structures in PBEsol, corrected for its size, and set against HSE06's band edges, with the energies of the states that are stable or nearly so from a larger supercell of 190 atoms", "program": "VASP 6.6.1 for the supercells and the alignment of the band edges, and our DFT code for the host's permittivities, gap in HSE06 and competing phases, with our own scripts for the search, the relaxations and the size correction", "known_error": "As it's run here, 10 levels of interstitial hydrogen were 0.07 eV from measured ones on average, or 25% of their mean depth, and mostly too deep. The tests of the method as it's run here weren't blind: the calculation, and our rules for which values count, were refined after results on those cases had been seen, though nothing was fitted to them. With earlier builds and no larger supercell, a blind test passed our mark on hydrogen in eight semiconductors, whose depths were 0.07 eV from measured ones on average (17% of the mean depth). In wide gaps hydrogen came out deep where a shallow state is also seen. Formation energies were checked only for 8 interstitial 3d metals in Si, and were 0.43 eV (16%) from measured ones on average, and mostly too low.", "formation_energies": "They are VASP's, all lowered by 0.02 eV, which is our DFT code's difference from it on single points at a charge of +1, each with its own elements. That is because VASP's PAW files here are lighter."}, "values": {"host_band_gap_in_HSE06_eV": 5.44, "stable_charges": [1, -1], "transition_levels": [{"charges": "+1/-1", "above_valence_band_eV": 4.57, "below_conduction_band_eV": 0.86}], "formation_energy_with_fermi_level_at_valence_band_top_eV": {"+1": -2.54, "-1": 6.61}, "formation_energy_with_fermi_level_in_mid_gap_eV": 0.18, "growth_for_these_energies": {"favours_the_defect": "most", "chemical_potentials_from_elements_at_0_K_eV": {"H": -0.71}, "in_equilibrium_with": ["H₂ gas at 1000 K and 1 bar"]}}, "bader_charges": {"method": "Bader's partition of r²SCAN's density in our DFT code, on VASP's structures and spins, in units of e. They are usually much smaller than formal charges.", "by_the_cell's_charge": {"+1": {"guest": 0.61, "nearest_neighbours": [{"element": "O", "count": 1, "mean_charge": -1.33, "in_the_perfect_crystal": -1.32}]}, "−1": {"guest": -0.43, "nearest_neighbours": [{"element": "Li", "count": 1, "mean_charge": 0.9, "in_the_perfect_crystal": 0.91}, {"element": "Ta", "count": 1, "mean_charge": 2.85, "in_the_perfect_crystal": 3.05}]}}}, "second_code": {"method": "Our DFT code repeated the stable states in r²SCAN as single points on VASP's structures and spins, with its own PAW files and its own energies of the elements. It then searched each for a lower electronic state, with the spin free and the atoms held. The structures, the band edges, any change in a larger supercell and any hydrogen-like estimate are taken from the first calculation, so those aren't checked.", "levels_above_valence_band": {"(+1/−1)": {"VASP_eV": 4.57, "dft_eV": 4.59, "difference_as_percent_of_the_gap": 0.3}}, "formation_energy_from_the_elements_in_mid_gap": {"VASP_eV": -0.51, "dft_eV": -0.53, "difference_as_percent": -4.2}, "search_by_charge": {"+1": "It found no state more than 0.05 eV lower.", "−1": "It found no state more than 0.05 eV lower."}}}, "HSE06": {"method": {"name": "HSE06 supercell at one k-point, with the atoms relaxed from where r²SCAN left them after a search in PBEsol, and corrected for its size, with r²SCAN's changes of energy in a larger supercell of 190 atoms", "program": "Our DFT code, after the semilocal runs in VASP 6.6.1, with our own scripts for the search, the relaxations and the size correction", "known_error": "As it's run here, 10 levels of interstitial hydrogen were 0.06 eV from measured ones on average, or 23% of their mean depth. The tests of the method as it's run here weren't blind: the calculation, and our rules for which values count, were refined after results on those cases had been seen, though nothing was fitted to them. With an earlier build of VASP, no larger supercell and the atoms held, a blind test passed our mark on hydrogen in eight semiconductors, whose depths were 0.09 eV from measured ones on average (20% of the mean depth). In wide gaps hydrogen came out deep where a shallow state is also seen."}, "values": {"host_band_gap_eV": 5.43, "stable_charges": [1, -1], "transition_levels": [{"charges": "+1/-1", "above_valence_band_eV": 4.71, "below_conduction_band_eV": 0.72}]}}, "DD-RSH-CAM": {"method": {"name": "DD-RSH-CAM supercell at one k-point, with the atoms relaxed from where r²SCAN left them after a search in PBEsol, and corrected for its size, with r²SCAN's changes of energy in a larger supercell of 190 atoms", "program": "Our DFT code, after the semilocal runs in VASP 6.6.1, with our own scripts for the search, the relaxations and the size correction", "known_error": "As it's run here, 10 levels of interstitial hydrogen were 0.18 eV from measured ones on average, or 67% of their mean depth, and mostly too deep. We count that as a miss. The tests of the method as it's run here weren't blind: the calculation, and our rules for which values count, were refined after results on those cases had been seen, though nothing was fitted to them. With an earlier build of VASP, no larger supercell and the atoms held, a blind test passed our mark on hydrogen in eight semiconductors, whose depths were 0.13 eV from measured ones on average (29% of the mean depth). In wide gaps hydrogen came out deep where a shallow state is also seen."}, "values": {"host_band_gap_eV": 6.54, "stable_charges": [1, -1], "transition_levels": [{"charges": "+1/-1", "above_valence_band_eV": 5.56, "below_conduction_band_eV": 0.98}]}}}, "agreement": "The functionals r²SCAN, HSE06 and DD-RSH-CAM agree that this defect can turn positive (a donor level) or negative (an acceptor level), and that it is stable at a charge of +1 and −1. A level counts here however deep it is, and needn't dope the crystal. The one level that can be compared is (+1/−1): r²SCAN, HSE06 and DD-RSH-CAM put it 84%, 87% and 85% of the way up their gaps, and differ by 3% of the gap. These results aren't independent: the hybrids start from r²SCAN's structures and spins, or from each other's, and try no other charge, and r²SCAN takes HSE06's band edges.", "formation_energy_from_the_elements_in_mid_gap": {"about": "The guest comes from its element at 0 K, and any atom that it replaces returns to its own, so no compound limits their chemical potentials. The Fermi level is in the middle of HSE06's gap, and each method has its own lowest charge there. The elements have r²SCAN's structures and magnetic orders in each method, but for weak moments and moves worth under 0.05 eV, and any change that r²SCAN found in a larger supercell is added in each. Unless it's noted otherwise, the r²SCAN and rev-vdW-DF2 values are VASP's, shifted by our DFT code's difference from it on single points in r²SCAN. The HSE06 value comes from the same code and supercells as its levels, with no dispersion forces. The rev-vdW-DF2 value comes from single points in VASP on r²SCAN's structures and spins, at each charge within 0.5 eV of the lowest in r²SCAN. HSE06's and rev-vdW-DF2's formation energies haven't been checked against measurements.", "r²SCAN": {"program": "VASP, shifted towards our DFT code", "charge": 1, "energy_eV": -0.53}, "HSE06": {"program": "our DFT code", "charge": 1, "energy_eV": -0.67, "by_charge_with_fermi_level_at_valence_band_top_eV": {"+1": -3.38, "−1": 6.04}}, "rev-vdW-DF2": {"program": "VASP, shifted towards our DFT code", "charge": 1, "energy_eV": -0.49}, "agreement": {"on_the_sign": "they agree", "spread_eV": 0.18, "spread_as_percent_of_the_mean_size": 32}}, "explaining_quantities": {"about": "These are for the first supercell, and the charges that came out stable, except those whose energy is only an estimate. Each functional relaxes from the last one's structure, and stops once it's predicted to gain under 8 meV more (16 in r²SCAN, after its first step), so distances may be a few hundredths of an Å off its own minimum, or still the last one's. One k-point can split bonds that should be equal, by as much as 6% for a soft centre in a narrow gap, and so a splitting of that size doesn't show a real distortion. A guest's move off its site may be false too. Orbitals are Kohn–Sham ones at the supercell's one k-point, which misses the band edges, and count from that functional's own valence-band top with no correction for the cell's charge, so they aren't transition levels. The nearest atoms needn't all be bonded.", "host_band_edges_on_r²SCAN's_structure_with_the_mean_potentials_aligned": {"r²SCAN": {"valence_band_top_eV": 0.0, "conduction_band_bottom_eV": 4.33}, "HSE06": {"valence_band_top_eV": -0.72, "conduction_band_bottom_eV": 4.71}}, "host_static_permittivity_in_r²SCAN_principal_values": [34.2, 39.5, 39.5], "r²SCAN": {"moments_and_shares": "within VASP's atomic spheres", "by_charge": {"+1": {"no_atom_moved_in_this_functional": true, "nearest_atoms_Å": {"O": [1.01, 1.68], "Li": [2.31, 2.33]}, "largest_move_of_a_host_atom_Å": 1.03, "the_cell's_moment_μB": 0, "highest_filled_orbital": {"eV": -0.01, "percent_on_the_guest": 0}, "lowest_empty_orbital": {"eV": 4.4, "percent_on_the_guest": 0}}, "-1": {"nearest_atoms_Å": {"Ta": [1.7], "Li": [1.9], "O": [2.17, 2.17]}, "largest_move_of_a_host_atom_Å": 0.25, "the_cell's_moment_μB": 0, "highest_filled_orbital": {"eV": 1.61, "percent_on_the_guest": 26}, "lowest_empty_orbital": {"eV": 4.43, "percent_on_the_guest": 0}}}}, "HSE06": {"moments_and_shares": "Hirshfeld's and Voronoi's, in our DFT code", "by_charge": {"+1": {"nearest_atoms_Å": {"O": [0.98, 1.73], "Li": [2.29, 2.36]}, "largest_move_of_a_host_atom_Å": 1.02, "the_cell's_moment_μB": 0, "highest_filled_orbital": {"eV": -0.03, "percent_on_the_guest": 0}, "lowest_empty_orbital": {"eV": 5.56, "percent_on_the_guest": 0}}, "-1": {"nearest_atoms_Å": {"Ta": [1.71], "Li": [1.87], "O": [2.16, 2.16]}, "largest_move_of_a_host_atom_Å": 0.25, "the_cell's_moment_μB": 0, "highest_filled_orbital": {"eV": 1.81, "percent_on_the_guest": 41}, "lowest_empty_orbital": {"eV": 5.57, "percent_on_the_guest": 0}}}}, "DD-RSH-CAM": {"moments_and_shares": "Hirshfeld's and Voronoi's, in our DFT code", "by_charge": {"+1": {"nearest_atoms_Å": {"O": [0.97, 1.77], "Li": [2.28, 2.36]}, "largest_move_of_a_host_atom_Å": 1.01, "the_cell's_moment_μB": 0, "highest_filled_orbital": {"eV": -0.01, "percent_on_the_guest": 0}, "lowest_empty_orbital": {"eV": 6.69, "percent_on_the_guest": 0}}, "-1": {"nearest_atoms_Å": {"Ta": [1.71], "Li": [1.87], "O": [2.15, 2.15]}, "largest_move_of_a_host_atom_Å": 0.25, "the_cell's_moment_μB": 0, "highest_filled_orbital": {"eV": 2.0, "percent_on_the_guest": 43}, "lowest_empty_orbital": {"eV": 6.7, "percent_on_the_guest": 0}}}}}, "structure": {"host": {"relaxed_in": "r²SCAN", "relaxed_by": "our DFT code", "cell": {"a": 5.137, "c": 13.801}, "sites": [["Li", "6a", 0, 0, 0], ["Ta", "6a", 0, 0, 0.2171], ["O", "18b", 0.0471, 0.3436, 0.286]], "starting_structure": "a measured one from the Crystallography Open Database"}, "defect_in_r²SCAN": {"supercell_vectors_Å": [[5.137, -8.898, 0.0], [-5.137, -8.898, 0.0], [-5.137, -2.966, -9.201]], "the_16_nearest_atoms_from_the_guest_by_charge_Å": {"+1": [["O", 0.4, -0.53, 0.76], ["O", -0.69, 0.8, -1.3], ["Li", -1.5, -0.65, 1.63], ["Li", 1.22, 0.87, -1.79], ["O", 0.22, 2.17, 0.96], ["O", -0.4, -1.98, -1.42], ["Ta", 1.22, -2.22, -0.17], ["O", 2.09, -0.86, -1.44], ["Ta", 1.19, 0.91, 2.22], ["Ta", -1.39, 2.34, -0.07], ["O", -2.41, 1.02, 0.88], ["Ta", -1.43, -0.67, -2.39], ["O", 2.75, 1.01, 0.92], ["O", -0.46, 0.63, 3.18], ["O", -2.34, -2.32, 0.9], ["O", -3.06, -0.83, -1.41]], "-1": [["Ta", 0.0, -0.01, -1.7], ["Li", -0.01, -0.02, 1.9], ["O", -1.12, -1.49, -1.11], ["O", 1.85, -0.25, -1.11], ["O", -0.71, 1.71, -1.12], ["O", -1.97, 0.01, 1.34], ["O", 1.01, 1.69, 1.35], ["O", 0.97, -1.73, 1.34], ["Ta", -0.01, 2.97, 0.34], ["Li", -2.56, 1.5, -0.34], ["Li", 2.6, 1.46, -0.33], ["Ta", -2.57, -1.52, 0.34], ["Li", -0.01, -2.99, -0.34], ["Ta", 2.59, -1.49, 0.34], ["O", -1.65, 2.72, 1.32], ["O", 3.21, 0.05, 1.31]]}}}, "notes": {"on all the methods": ["Charges from +1 to −1 were calculated, in a supercell of 80 atoms whose images lie 10.3 Å apart. There, at one mean-value k-point, away from Γ, VASP relaxed 41 defect structures with PBEsol, and then, with r²SCAN, the best at each charge that the defect held. A relaxation stops, often at its first step in the second functional, once it is predicted to gain under 4 meV more in the first or 8 meV in the second (16 after its first step), and that gain is counted. One that runs out of steps may have up to 50 meV left. The size correction (after Kumagai and Oba) uses a static permittivity of 34 to 39 by axis. Of the structures in PBEsol, 24 began from random places, at charges of +1 and −1, and seven of these came to no usable end. Where PBEsol left other forms near the best there, the lowest few were relaxed in r²SCAN too. Last, three in PBEsol began from the best structure of a nearby charge. That stage found no clearly lower state that is counted. Since the first supercell's size can decide between close structures, one more of them, at a charge of +1, was relaxed in r²SCAN in a larger one too. No clearly lower state came of that.", "Only its likeliest places and some random ones were calculated, so a lower one may have been missed.", "Only the nearest neighbours are listed, so longer bonds may be left out.", "Every value leaves out spin–orbit coupling, which in r²SCAN narrows the host's gap by 0.12 eV (3%).", "The host was relaxed with its symmetry kept. On a coarser k-mesh that both codes took, VASP's gap with the supercell's PAW files differs from our DFT code's in HSE06 by −0.098 eV (−1.8%), and in DD-RSH-CAM by −0.198 eV (−3.0%). The conduction-band bottom is set by our DFT code's gap, so depths below it from VASP's cells would change by as much against VASP's own.", "DD-RSH-CAM's share of exact exchange comes from the electronic permittivity in r²SCAN, and wasn't made self-consistent. Fitted to the screening in the random-phase approximation on r²SCAN's bands, its inverse range is 1.42 Å⁻¹.", "The search can still miss a lower structure. In 91 settled defects of a random sample, twelve further random starting structures at each charge that they held lowered the least energy at some Fermi level by over 0.1 eV in 11, in r²SCAN's first supercell. The median of those falls was 0.4 eV (17% of the gap), and the largest 1.9 eV. Counting unstable charges too, 27 of 424 states fell by over 0.1 eV. This record's values include no such further random structures.", "To scale any error here, 0.1 eV is 1.8% of this crystal's gap in HSE06. The tests and other runs of ours that the methods' notes cite mostly used earlier builds of the programs."], "on r²SCAN": ["Aligned by the mean electrostatic potential, HSE06's valence-band top lies 0.72 eV below r²SCAN's, and its conduction-band bottom 0.38 eV above r²SCAN's, whose gap is 4.33 eV with the supercell's settings. Unless it is said below, a deep level stays put while those edges move, so its depth changes by that edge's shift.", "With r²SCAN, VASP also relaxed the states that are stable or nearly so in a larger supercell, of 190 atoms whose images lie 13.7 Å apart, and corrected them likewise. That changed their energies by +0.01 eV at +1, −0.01 eV at 0, −0.05 eV at 0 with the electron trapped and −0.01 eV at −1. The results include those changes, while the structures and the relaxation that follows a capture are the first cell's. Any other charge takes the change of the nearest one that was repeated without a trapped carrier. Counting from the valence-band top, the first cell alone gave (+1/−1) at 4.58 eV.", "The level (+1/−1) takes more than one electron at once (negative U), and there the charge 0 lies 0.36 eV higher with its electron self-trapped (and its self-interaction taken out).", "At a charge of +1, it has 1 O at 1.01 Å, and one Li atom has moved 1.0 Å away from it. At a charge of −1, it has 1 Ta at 1.70 Å and 1 Li at 1.90 Å.", "The following capture's numbers are only for information, and aren't settled, since one of its two states is never stable. At a charge of 0 the defect can capture a hole from the valence-band top, which frees 4.94 eV. The atoms then move, by 1.5 amu^½ Å in mass-weighted distance, and give 0.73 eV to phonons, so the emission peaks at 4.21 eV. Of that relaxation, 0.32 eV is the correction for the cell's size, mostly for the ions' polarisation beyond it. The motion and its forces are only those within the cell. By the forces that set off that motion, the phonons' mean energy is 95 meV, and so the Huang–Rhys factor is 7.7. That makes the band 0.62 eV wide at half its height in the cold, and 0.63 eV at 300 K. The two states' parabolas cross 6.1 eV up, which is the classical barrier to capture without light. Any error in HSE06's gap passes into these energies. This capture is at the level (+1/0), 4.94 eV above the valence-band top and 0.50 eV below the conduction-band bottom. That isn't among the levels above, since the state at a charge of 0 misses being stable by 0.36 eV where it comes nearest. In that state the electron traps itself. 62% of its orbital is on one Ta, with 16% in all on two more Ta nearby. The first Ta's 6 bonds to O, of 1.90 to 2.10 Å, lengthen by between 0.01 and 0.10 Å.", "With the Fermi level at the valence-band top, the formation energy is 2.40 eV at a charge of 0. By these runs that charge is never stable.", "H₂ is taken as no richer than at 1000 K and 1 bar, and all else is at 0 K. With the Fermi level less than 2.54 eV above the valence-band top its energy is below zero, so it would form until it had pushed the Fermi level back.", "In such a compound of Ta, HSE06's gap may be too wide as well as too narrow, and the levels' depths err with it. The edges' error also passes into the formation energies of charged states, and of those with a shallow or localised carrier.", "The chemical potentials rest on energies at 0 K in r²SCAN, by our DFT code, of the elements, the host and any competing phases, each relaxed within its symmetry and searched for lower magnetic states in small cells. Those phases were picked from lists of known and predicted crystals by earlier calculations and learned potentials' estimates, so one may have been missed. Unmeasured cells that seem to be only the host with a little of the guest weren't counted."], "on HSE06": ["Our DFT code then relaxed the perfect cell and four of the defect's structures in HSE06, on the same lattice. The perfect cell's atoms moved by up to 0.02 Å, which gained 0.08 eV, and the defect's structures were given the same moves beforehand. The valence-band top and the gap of 5.43 eV are HSE06's by our DFT code for the crystal's own cell, whose atoms were relaxed likewise, but on a k-mesh and with its symmetry kept. That narrowed the gap by 0.01 eV.", "At each structure's end our DFT code searched for a lower electronic state, with the net spin free. The atoms were held in that search, so it can miss a state that is lower only once they have moved. For the states that count it found none more than 0.03 eV lower.", "With r²SCAN, VASP also relaxed the states that are stable or nearly so in a larger supercell, of 190 atoms whose images lie 13.7 Å apart, and corrected them likewise. That changed their energies by +0.01 eV at +1, −0.05 eV at 0 and −0.01 eV at −1. HSE06 wasn't run in that cell, and its energies at those charges are given the same changes. Any other charge takes the change of the nearest one that was repeated without a trapped carrier. Where its own electron is spread and not trapped, that state takes the change of the one without it.", "As the Fermi level rises through the gap, the defect's charge goes from +1 to −1. (+1/−1) lies 4.71 eV above the valence-band top and 0.72 eV below the conduction-band bottom. It takes more than one electron at once (negative U), and there the charge 0 lies 0.49 eV higher.", "Counting from the valence-band top, the study from r²SCAN's energies, in HSE06's gap of 5.44 eV on r²SCAN's structure, has (+1/−1) at 4.57 eV.", "At a charge of +1, it has 1 O at 0.98 Å, and one Li atom has moved 1.0 Å away from it. At a charge of −1, it has 1 Ta at 1.71 Å and 1 Li at 1.87 Å.", "The defect's own relaxation in HSE06 gained 0.03 eV at +1, 0.02 eV at 0 and 0.01 eV at −1.", "From H₂ gas at 1000 K and 1 bar, whatever else that would form, H⁺ costs −2.67 eV with the Fermi level at the valence-band top.", "The following capture's numbers are only for information, and aren't settled, since one of its two states isn't counted as stable. At a charge of −1 the defect can capture a hole from the valence-band top, which frees 4.22 eV. The atoms then rearrange, by 5.8 amu^½ Å in mass-weighted distance, and give 2.74 eV to phonons, so the emission peaks at 1.48 eV. Of that relaxation, 0.39 eV is the correction for the cell's size, mostly for the ions' polarisation beyond it. The motion and its forces are only those within the cell. An atom moves by 1.5 Å or more, even to the nearest copy of the final structure. Any error in HSE06's gap passes into these energies. So this capture's relaxation may include a step from one well to another, which one pair of parabolas doesn't describe, and no phonon energy, Huang–Rhys factor, barrier or width is given. This capture is at the level (0/−1), 4.22 eV above the valence-band top and 1.21 eV below the conduction-band bottom. That isn't among the levels above, since the state at a charge of 0 misses being stable by 0.49 eV where it comes nearest. In that state, with one unpaired electron and 58% of the atoms' spin on one Ta, it has 1 O at 0.99 Å, and one Li atom has moved 1.0 Å away from it.", "In such a compound of Ta, HSE06's gap may be too wide as well as too narrow, and the levels' depths err with it."], "on DD-RSH-CAM": ["Our DFT code then relaxed the perfect cell and four of the defect's structures in DD-RSH-CAM, on the same lattice. The perfect cell's atoms moved by up to 0.04 Å, which gained 0.30 eV, and the defect's structures were given the same moves beforehand. The valence-band top and the gap of 6.54 eV are DD-RSH-CAM's by our DFT code for the crystal's own cell, whose atoms were relaxed likewise, but on a k-mesh and with its symmetry kept. That narrowed the gap by 0.01 eV. DD-RSH-CAM's share of exact exchange falls from 100% at short range to 22% at long range, which is the inverse of the crystal's electronic permittivity, and is half way between at 0.3 Å. Where a band edge is made of d levels whose shell isn't full, DD-RSH-CAM's gap can be far too wide: by 1 to 3 eV in the monoxides from MnO to NiO (Liu et al., 2020, J. Phys.: Condens. Matter 32, 015502). In our tests it is 0.7 eV too wide in TiO₂, whose shell is empty, and in LiCoO₂, whose cobalt has no moment, it is 6.5 eV where HSE06 gives 4.2.", "At each structure's end our DFT code searched for a lower electronic state, with the net spin free. The atoms were held in that search, so it can miss a state that is lower only once they have moved. For the states that count it found none more than 0.03 eV lower.", "With r²SCAN, VASP also relaxed the states that are stable or nearly so in a larger supercell, of 190 atoms whose images lie 13.7 Å apart, and corrected them likewise. That changed their energies by +0.01 eV at +1, −0.05 eV at 0 and −0.01 eV at −1. DD-RSH-CAM wasn't run in that cell, and its energies at those charges are given the same changes. Any other charge takes the change of the nearest one that was repeated without a trapped carrier. Where its own electron is spread and not trapped, that state takes the change of the one without it.", "As the Fermi level rises through the gap, the defect's charge goes from +1 to −1. (+1/−1) lies 5.56 eV above the valence-band top and 0.98 eV below the conduction-band bottom. It takes more than one electron at once (negative U), and there the charge 0 lies 0.37 eV higher.", "Counting from the valence-band top, the study from r²SCAN's energies, in HSE06's gap of 5.4 eV, has (+1/−1) at 4.57 eV. That puts (+1/−1) 0.86 eV below HSE06's conduction-band bottom.", "At a charge of +1, it has 1 O at 0.97 Å, and one Li atom has moved 1.0 Å away from it. At a charge of −1, it has 1 Ta at 1.71 Å and 1 Li at 1.87 Å.", "The defect's own relaxation in DD-RSH-CAM gained 0.08 eV at +1, 0.07 eV at 0 and 0.02 eV at −1.", "From H₂ gas at 1000 K and 1 bar, whatever else that would form, H⁺ costs −3.59 eV with the Fermi level at the valence-band top.", "The following capture's numbers are only for information, and aren't settled, since one of its two states isn't counted as stable. At a charge of −1 the defect can capture a hole from the valence-band top, which frees 5.19 eV. The atoms then rearrange, by 5.8 amu^½ Å in mass-weighted distance, and give 3.13 eV to phonons, so the emission peaks at 2.06 eV. Of that relaxation, 0.41 eV is the correction for the cell's size, mostly for the ions' polarisation beyond it. The motion and its forces are only those within the cell. An atom moves by 1.5 Å or more, even to the nearest copy of the final structure. Any error in DD-RSH-CAM's gap passes into these energies. So this capture's relaxation may include a step from one well to another, which one pair of parabolas doesn't describe, and no phonon energy, Huang–Rhys factor, barrier or width is given. This capture is at the level (0/−1), 5.19 eV above the valence-band top and 1.35 eV below the conduction-band bottom. That isn't among the levels above, since the state at a charge of 0 misses being stable by 0.37 eV where it comes nearest. In that state, with one unpaired electron and 65% of the atoms' spin on one Ta, it has 1 O at 0.97 Å, and one Li atom has moved 1.0 Å away from it."]}, "run_times": ["HSE06 single point, with a search for lower states, in our DFT code, 2 runs (80 to 81 atoms): 491 to 516 s each on 8 vCPUs (AMD EPYC, Intel Xeon).", "HSE06 relaxation, with a search for lower states, in our DFT code, 6 runs (80 to 81 atoms): 577 to 1,639 s each on 8 vCPUs (AMD EPYC, Intel Xeon).", "HSE06 band edges of the host in our DFT code (10 atoms): 16 s on 16 vCPUs (AMD EPYC).", "HSE06 relaxation of the host's own cell in our DFT code (10 atoms): 72 s on 8 vCPUs (Intel Xeon).", "HSE06 band edges of the host in our DFT code (10 atoms): 183 s on 8 vCPUs (Intel Xeon).", "DD-RSH-CAM single point, with a search for lower states, in our DFT code, 2 runs (80 to 81 atoms): 549 to 1,283 s each on 8 vCPUs (AMD EPYC, Intel Xeon).", "DD-RSH-CAM relaxation, with a search for lower states, in our DFT code, 6 runs (80 to 81 atoms): 509 to 3,556 s each on 8 vCPUs (AMD EPYC, Intel Xeon).", "DD-RSH-CAM band edges of the host in our DFT code (10 atoms): 32 s on 16 vCPUs (AMD EPYC).", "DD-RSH-CAM relaxation of the host's own cell in our DFT code (10 atoms): 115 s on 8 vCPUs (AMD EPYC).", "DD-RSH-CAM band edges of the host in our DFT code (10 atoms): 120 s on 8 vCPUs (AMD EPYC).", "HSE06 single point of a reference in our DFT code (2 atoms): 5 s on 8 vCPUs (AMD EPYC).", "DD-RSH-CAM single point of a reference in our DFT code (2 atoms): 8 s on 8 vCPUs (AMD EPYC).", "r²SCAN single point, with a search for lower states, in our DFT code, 3 runs (80 to 81 atoms): 52 to 108 s each on 8 vCPUs (AMD EPYC, Intel Xeon).", "r²SCAN single point of a reference in our DFT code (2 atoms): 4 s on 8 vCPUs (AMD EPYC)."]}